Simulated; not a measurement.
{"formula": "SrNiSi3", "space_group": "I4mm", "property": "Raman spectrum", "method": {"name": "harmonic modes at Γ, from force constants by perturbation theory in r²SCAN", "program": "The DFT code, with our own scripts for the modes and their symmetries", "known_error": "In our tests on 8 metals, half of 23 measured Raman lines were met within 2.1%, but three were 13 to 15% off."}, "notes": ["Only a few kinds of bond are examined in naming a mode's motion, so it may also stretch others.", "The lines' areas aren't calculated.", "The k-points can move a metal's low modes far: in our tests a denser mesh raised one by half in one metal, and made a large imaginary one real in another."], "caution": "Some of these results are doubtful; see the notes after them.", "values": {"lines_allowed_by_symmetry": 8, "strongest_line_cm-1": null, "strongest_line_percent_of_area": null, "strongest_line_efficiency_1e-9_per_cm_per_sr": null, "total_efficiency_1e-9_per_cm_per_sr": null, "lines": [{"frequency_cm-1": 149, "symmetry": "E", "kinetic_energy_and_motion": "Ni 41%, Sr 38%, Si 21%"}, {"frequency_cm-1": 166, "symmetry": "A1", "kinetic_energy_and_motion": "Sr 57%, Ni 31%"}, {"frequency_cm-1": 186, "symmetry": "E", "kinetic_energy_and_motion": "Si 82%, Sr 16%"}, {"frequency_cm-1": 267, "symmetry": "E", "kinetic_energy_and_motion": "Si 92%"}, {"frequency_cm-1": 272, "symmetry": "B1", "kinetic_energy_and_motion": "Si 100%"}, {"frequency_cm-1": 276, "symmetry": "A1", "kinetic_energy_and_motion": "Si 56%, Ni 42%; stretches Ni–Si"}, {"frequency_cm-1": 310, "symmetry": "E", "kinetic_energy_and_motion": "Si 69%, Ni 31%; stretches Ni–Si"}, {"frequency_cm-1": 361, "symmetry": "A1", "kinetic_energy_and_motion": "Si 95%"}], "optical_modes_by_where_symmetry_allows_them": {"Raman": "B1", "Raman and infrared": "3A1 + 4E"}}, "structure": {"cell": {"a": 4.175, "c": 9.765}, "sites": [["Sr", "2a", 0, 0, 0], ["Ni", "2a", 0, 0, 0.3543], ["Si", "2a", 0, 0, 0.5969], ["Si", "4b", 0, 0.5, 0.2492]], "relaxed_in": "r²SCAN", "starting_structure": "a calculated one from the Materials Project"}, "ground_state": {"method": "r²SCAN", "program": "dft", "energy_above_hull_meV_per_atom": 15, "magnetic_order": "none"}, "notes_on_the_results": {"notes": ["In r²SCAN the crystal has no gap, so any laser would be in resonance.", "A separate calculation of its harmonic spectrum, by frozen waves, found no imaginary mode at its own wavevectors."]}, "run_times": {"this_property": ["r²SCAN DFPT Γ-point phonons with their ground state (5 atoms, 1,125 k-points): 3.4 min on 16 vCPUs (AMD EPYC)."]}}